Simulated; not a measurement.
{"formula": "Tl3VS4", "space_group": "I-43m", "property": "relaxed structure and ground state", "method": {"name": "OFR2", "program": "VASP 6.6.1", "in_general": "The crystal is relaxed with density functional theory in VASP, a plane-wave PAW code, using OFR2, a meta-GGA functional that takes the density's Laplacian in place of the orbitals' kinetic energy, with spin. DFT starts from a learned potential's guess (PET-MAD or PET-OMat) where that lies near the starting structure, and from the starting structure too where the guess goes far. A few collinear magnetic orders are tried wherever a moment survives, and the relaxation keeps the starting symmetry unless such an order lowers it. All this is at 0 K, for perfectly ordered crystals, without zero-point energy, spin–orbit coupling, a Hubbard U or long-range dispersion forces. VASP gives the energies, forces and stresses, and our own optimiser moves the atoms and the cell, with the stress corrected for the finite cutoff. In our tests 14 of 17 magnets with up to four atoms gave a result, for 4 to 38 core-hours each, and most larger ones hadn't after three hours on 16 CPUs. Its stress missed its energy's slope by enough to move the volumes of elemental H, Mn and Fe by 4 to 5%, and its forces on Zr were noisy by up to 0.08 eV/Å. Two elements that it doesn't take here converged in it to energies that seem too low by over 0.1 eV per atom, and a compound could do the same.", "caveats": ["Spin–orbit coupling, which is left out, may narrow this gap. In our tests on 202 insulators with thallium, pooled over methods from PBE and r²SCAN to hybrids and G₀W₀, it took 0.15 eV off the gap in the median, and up to 1.0.", "In our tests this functional took one or more elements, which it isn't run on, to energies that seem too low by over 0.1 eV per atom. A compound could do the same."]}, "structure": {"cell": {"a": 7.492}, "sites": [["Tl", "6b", 0, 0.5, 0.5], ["V", "2a", 0, 0, 0], ["S", "8c", 0.1659, 0.1659, 0.1659]], "relaxed_in": "OFR2", "starting_structure": "a measured one from the Crystallography Open Database", "before_relaxation": {"space_group": "I-43m", "cell": {"a": 7.504}, "sites": [["Tl", "6b", 0, 0.5, 0.5], ["V", "2a", 0, 0, 0], ["S", "8c", 0.167, 0.167, 0.167]]}}, "values": {"volume_Å3_per_atom": 26.28, "density_g_per_cm3": 6.26, "formation_energy_eV_per_atom": -0.669, "band_gap_eV": 2.01, "least_direct_gap_eV": 2.01, "magnetic_order": "none"}, "measured": ["Measured at an unlisted temperature: a = 7.504 Å (Comptes Rendus Hebdomadaires des Seances de l'Academie des Sciences, Serie C, Sciences Chimiques 287, 47, 1978; COD 1530958). The relaxed volume is 0.5% smaller. In the measured cell, the relaxed fractional coordinates put every atom within 0.02 Å of its measured place."], "notes_on_the_results": {"notes": ["Relaxed Tl₃VS₄: space group I-43m, 8 atoms in the primitive cell, 26.28 Å³ per atom, 6.26 g/cm³", "Neighbours: Tl has 4 S at 3.06 Å, 4 Tl at 3.75 Å and 2 V at 3.75 Å. V has 4 S at 2.15 Å [VS₄ tetrahedron]. S has 1 V at 2.15 Å and 3 Tl at 3.06 Å.", "Formation energy: −0.669 eV per atom, from hcp Tl (space group P6_3/mmc), bcc V (space group Im-3m) and orthorhombic S₈ (space group Fddd).", "Magnetism: no moments survive from a start with parallel spins.", "Band gap (OFR2): 2.01 eV, direct, at N. Spin–orbit coupling, which is left out, may narrow this gap. In our tests on 202 insulators with thallium, pooled over methods from PBE and r²SCAN to hybrids and G₀W₀, it took 0.15 eV off the gap in the median, and up to 1.0."]}, "run_times": {"this_calculation": ["VASP, OFR2 single point (8 atoms, 3×3×3 k-mesh, spin-polarised, light settings): 94 s on 4 vCPUs (AMD EPYC).", "The learned potential PET-OMat, finite-difference Hessian to precondition DFT's relaxation, 2 runs (8 atoms): 6 to 13 s each on 4 vCPUs.", "VASP, OFR2 relaxation, 2 runs (8 atoms): 4.1 min (3×3×3 k-mesh, 4 steps) and 5.4 min (5×5×5 k-mesh, 3 steps) on 4 vCPUs (AMD EPYC).", "VASP, OFR2 single point with band energies (8 atoms, 4×4×4 k-mesh, bands at 59 k-points): 5.7 min on 4 vCPUs (AMD EPYC).", "Together these used 68 vCPU-minutes."]}}